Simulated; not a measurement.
{"formula": "V4Mn2Fe3", "space_group": "P-3m1", "property": "plasma frequency and Fermi velocity", "method": {"name": "r²SCAN", "program": "The DFT code and BoltzTraP2 26.3.1", "known_error": "In our tests on 28 metals, its plasma frequencies missed the measured ones by 13% in the median and were mostly too high, most of all in the magnets Fe and FeSn, at 1.7 and 2.6 times the measured."}, "notes": ["BoltzTraP2 interpolated the bands from 214 irreducible k-points. The sums over the Fermi surface are at 300 K, without spin–orbit coupling. The plasma frequency is Drude's, unscreened. All electrons are taken to have one mean free path λ, which isn't calculated. Correlations that make electrons heavier are left out.", "These are the figures of the magnetic order that is given, and can change much with that order.", "The remaining notes are on the crystal's structure and ground state.", "r²SCAN puts the magnetic metals Cr, Fe and Co too low in energy beside many of their compounds, so one that has been made can seem unstable, most of all where that element is among its competing phases.", "r²SCAN can give a metal moments that are too large, or that the real one lacks, and can choose the wrong order.", "r²SCAN's large moments on V made several metals' volumes over 5% too large in our tests."], "values": {"plasma_frequency_eV": 3.19, "rms_fermi_velocity_1e5_m_per_s": 3.31, "resistivity_times_mean_free_path_1e-16_ohm_m2": 17.6, "lowest_plasma_frequency_eV": 2.65, "highest_plasma_frequency_eV": 3.43, "resistivity_times_mean_free_path_along_best_axis_1e-16_ohm_m2": 16.0, "resistivity_times_mean_free_path_along_worst_axis_1e-16_ohm_m2": 21.7, "spin_polarisation_of_current_percent": 30}, "structure": {"cell": {"a": 4.141, "c": 7.808}, "sites": [["V", "2c", 0, 0, 0.3336], ["V", "2d", "1/3", "2/3", 0.1112], ["Mn", "2d", "1/3", "2/3", 0.7779], ["Fe", "1a", 0, 0, 0], ["Fe", "2d", "1/3", "2/3", 0.4417]], "relaxed_in": "r²SCAN", "starting_structure": "a calculated one from the Alexandria database"}, "ground_state": {"method": "r²SCAN", "program": "dft", "energy_above_hull_meV_per_atom": 40, "magnetic_order": "ferrimagnetic"}, "notes_on_the_results": {"notes": ["The plasma frequency is 3.43 eV in the ab plane and 2.65 along c, with a root mean square of 3.19.", "The resistivity times λ is 16.0 × 10⁻¹⁶ Ω m² in the ab plane and 21.7 along c, with a harmonic mean of 17.6.", "The mean plasma frequency is 2.57 eV for the majority spin and 1.88 eV for the minority spin, which add in squares. In these sums the two spins have 0.31 and 0.15 states per eV and atom, with root-mean-square velocities of 3.24 and 3.46 × 10⁵ m/s. With one relaxation time, the current's spin polarisation is 30%, in favour of the majority spin."]}, "run_times": {"this_property": ["r²SCAN single point with band energies, 3 runs (9 atoms, 972 k-points, spin-polarised): from 12 s (bands at 84 k-points) to 22 s (bands at 320 k-points) on 16 vCPUs (AMD EPYC), summing to 52 s.", "BoltzTraP2, band interpolation and Boltzmann transport, 2 runs (9 atoms, 10 bands): 5 s (214 irreducible k-points) and 6 s (84 irreducible k-points) on 4 vCPUs (AMD EPYC).", "Together these used 15 vCPU-minutes."]}}